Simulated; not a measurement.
{"formula": "C17H16N2O4", "space_group": "P-1", "property": "electric field gradients and quadrupole couplings", "method": {"name": "r²SCAN+rVV10", "program": "dft", "known_error": "In our tests on 74 crystals, 83 quadrupole couplings of various elements lay typically 10% from the measured ones, and within 25% four times in five, though small ones can be far off."}, "notes": ["The gradients are for atoms at rest. Vzz is the tensor's principal value of largest size. A coupling is the size of eQVzz/h, for the isotope's tabulated quadrupole moment Q (Stone, IAEA, INDC(NDS)-0833, 2021). A site's number counts its element's sites in the structure's order.", "Our tests had no ²H, and no ¹⁴N in a molecule. Where water or a CH₃, NH₃ or NH₄ group turns, a measured coupling is an average, and can be far smaller.", "The remaining notes are on the crystal's structure and ground state.", "In a crystal of molecules, the gap in r²SCAN+rVV10 was typically 35 to 45% narrower than by G₀W₀ in our tests."], "caution": "Some of these results are doubtful; see the notes after them.", "structure": {"cell": {"a": 6.761, "b": 8.201, "c": 13.348, "alpha": 95.03, "beta": 92.18, "gamma": 102.75}, "sites": [["C", "2i", -0.0119, 0.2422, 0.4578], ["C", "2i", 0.0359, 0.6334, 0.6159], ["C", "2i", 0.079, 0.3984, 0.7503], ["C", "2i", 0.1114, 0.5703, 0.2715], ["C", "2i", 0.1191, 0.0524, 0.3522], ["C", "2i", 0.1326, 0.4539, 0.3386], ["C", "2i", 0.1923, 0.6391, 0.9787], ["C", "2i", 0.2265, 0.6019, 0.6383], ["C", "2i", 0.2478, 0.4848, 0.7051], ["C", "2i", 0.2412, 0.0546, 0.1037], ["C", "2i", 0.3042, -0.0078, 0.3309], ["C", "2i", 0.386, 0.7445, 0.9498], ["C", "2i", 0.4008, 0.8259, 0.8661], ["C", "2i", 0.4135, 0.084, 0.7215], ["C", "2i", 0.4288, -0.0022, 0.2525], ["C", "2i", 0.431, 0.245, 0.9881], ["C", "2i", 0.4529, 0.1344, 0.6289], ["H", "2i", -0.0058, -0.0533, 0.3651], ["H", "2i", 0.0156, 0.305, 0.5344], ["H", "2i", 0.0654, 0.6497, 0.9287], ["H", "2i", 0.0969, 0.3097, 0.8035], ["H", "2i", 0.0731, 0.1103, 0.2871], ["H", "2i", 0.1511, 0.8564, 0.544], ["H", "2i", 0.1287, 0.1181, 0.9728], ["H", "2i", 0.2024, 0.5077, 0.9735], ["H", "2i", 0.1621, 0.6753, 0.0563], ["H", "2i", 0.2436, 0.6363, 0.2361], ["H", "2i", 0.2805, 0.4289, 0.3561], ["H", "2i", 0.2706, 0.8191, 0.8149], ["H", "2i", 0.2924, 0.1058, 0.7674], ["H", "2i", 0.3588, 0.671, 0.604], ["H", "2i", 0.3962, 0.462, 0.7241], ["H", "2i", 0.3759, 0.1958, 0.5766], ["O", "2i", 0.0808, 0.9617, 0.1232], ["O", "2i", 0.158, 0.1696, 0.4401], ["O", "2i", 0.3763, 0.9097, 0.4031], ["O", "2i", 0.4204, 0.3159, 0.9117], ["N", "2i", 0.2569, 0.1423, 0.0208], ["N", "2i", 0.4195, 0.0787, 0.1635]], "relaxed_in": "r²SCAN+rVV10", "starting_structure": "a measured one from the Crystallography Open Database"}, "values": {"sites": {"C1": {"Vzz_1e21_V_per_m2": 3.87, "asymmetry": 0.3}, "C2": {"Vzz_1e21_V_per_m2": 2.91, "asymmetry": 0.27}, "C3": {"Vzz_1e21_V_per_m2": 3.12, "asymmetry": 0.02}, "C4": {"Vzz_1e21_V_per_m2": 3.21, "asymmetry": 0.09}, "C5": {"Vzz_1e21_V_per_m2": 3.52, "asymmetry": 0.37}, "C6": {"Vzz_1e21_V_per_m2": 2.79, "asymmetry": 0.14}, "C7": {"Vzz_1e21_V_per_m2": 1.09, "asymmetry": 0.08}, "C8": {"Vzz_1e21_V_per_m2": 2.63, "asymmetry": 0.21}, "C9": {"Vzz_1e21_V_per_m2": 3.1, "asymmetry": 0.11}, "C10": {"Vzz_1e21_V_per_m2": 1.97, "asymmetry": 0.8}, "C11": {"Vzz_1e21_V_per_m2": 3.13, "asymmetry": 0.64}, "C12": {"Vzz_1e21_V_per_m2": 1.59, "asymmetry": 0.43}, "C13": {"Vzz_1e21_V_per_m2": -3.34, "asymmetry": 0.24}, "C14": {"Vzz_1e21_V_per_m2": 1.52, "asymmetry": 0.86}, "C15": {"Vzz_1e21_V_per_m2": 2.43, "asymmetry": 0.65}, "C16": {"Vzz_1e21_V_per_m2": -3.12, "asymmetry": 0.93}, "C17": {"Vzz_1e21_V_per_m2": -3.46, "asymmetry": 0.83}, "H1": {"Vzz_1e21_V_per_m2": 2.6, "asymmetry": 0.06, "isotope": "2H", "quadrupole_coupling_size_MHz": 0.179, "highest_NQR_line_MHz": 0.137}, "H2": {"Vzz_1e21_V_per_m2": 2.66, "asymmetry": 0.08, "isotope": "2H", "quadrupole_coupling_size_MHz": 0.184, "highest_NQR_line_MHz": 0.142}, "H3": {"Vzz_1e21_V_per_m2": 2.81, "asymmetry": 0.05, "isotope": "2H", "quadrupole_coupling_size_MHz": 0.194, "highest_NQR_line_MHz": 0.148}, "H4": {"Vzz_1e21_V_per_m2": 2.85, "asymmetry": 0.05, "isotope": "2H", "quadrupole_coupling_size_MHz": 0.197, "highest_NQR_line_MHz": 0.15}, "H5": {"Vzz_1e21_V_per_m2": 2.66, "asymmetry": 0.05, "isotope": "2H", "quadrupole_coupling_size_MHz": 0.184, "highest_NQR_line_MHz": 0.14}, "H6": {"Vzz_1e21_V_per_m2": 2.6, "asymmetry": 0.08, "isotope": "2H", "quadrupole_coupling_size_MHz": 0.18, "highest_NQR_line_MHz": 0.138}, "H7": {"Vzz_1e21_V_per_m2": 2.78, "asymmetry": 0.2, "isotope": "2H", "quadrupole_coupling_size_MHz": 0.192, "highest_NQR_line_MHz": 0.154}, "H8": {"Vzz_1e21_V_per_m2": 2.77, "asymmetry": 0.03, "isotope": "2H", "quadrupole_coupling_size_MHz": 0.191, "highest_NQR_line_MHz": 0.145}, "H9": {"Vzz_1e21_V_per_m2": 2.78, "asymmetry": 0.04, "isotope": "2H", "quadrupole_coupling_size_MHz": 0.192, "highest_NQR_line_MHz": 0.146}, "H10": {"Vzz_1e21_V_per_m2": 2.81, "asymmetry": 0.06, "isotope": "2H", "quadrupole_coupling_size_MHz": 0.194, "highest_NQR_line_MHz": 0.149}, "H11": {"Vzz_1e21_V_per_m2": 2.88, "asymmetry": 0.05, "isotope": "2H", "quadrupole_coupling_size_MHz": 0.199, "highest_NQR_line_MHz": 0.152}, "H12": {"Vzz_1e21_V_per_m2": 2.8, "asymmetry": 0.1, "isotope": "2H", "quadrupole_coupling_size_MHz": 0.194, "highest_NQR_line_MHz": 0.15}, "H13": {"Vzz_1e21_V_per_m2": 2.96, "asymmetry": 0.08, "isotope": "2H", "quadrupole_coupling_size_MHz": 0.205, "highest_NQR_line_MHz": 0.158}, "H14": {"Vzz_1e21_V_per_m2": 2.83, "asymmetry": 0.07, "isotope": "2H", "quadrupole_coupling_size_MHz": 0.196, "highest_NQR_line_MHz": 0.15}, "H15": {"Vzz_1e21_V_per_m2": 2.87, "asymmetry": 0.05, "isotope": "2H", "quadrupole_coupling_size_MHz": 0.199, "highest_NQR_line_MHz": 0.152}, "H16": {"Vzz_1e21_V_per_m2": 2.84, "asymmetry": 0.13, "isotope": "2H", "quadrupole_coupling_size_MHz": 0.197, "highest_NQR_line_MHz": 0.154}, "O1": {"Vzz_1e21_V_per_m2": -12.7, "asymmetry": 0.71, "isotope": "17O", "quadrupole_coupling_size_MHz": 7.87, "highest_NQR_line_MHz": 2.18}, "O2": {"Vzz_1e21_V_per_m2": -19.2, "asymmetry": 0.89, "isotope": "17O", "quadrupole_coupling_size_MHz": 11.9, "highest_NQR_line_MHz": 3.2}, "O3": {"Vzz_1e21_V_per_m2": 13.5, "asymmetry": 0.06, "isotope": "17O", "quadrupole_coupling_size_MHz": 8.36, "highest_NQR_line_MHz": 2.51}, "O4": {"Vzz_1e21_V_per_m2": -15.0, "asymmetry": 0.15, "isotope": "17O", "quadrupole_coupling_size_MHz": 9.31, "highest_NQR_line_MHz": 2.78}, "N1": {"Vzz_1e21_V_per_m2": -5.96, "asymmetry": 0.48, "Vzz_axis": "at 87° to the line to its nearest atom, an H", "isotope": "14N", "quadrupole_coupling_size_MHz": 2.95, "highest_NQR_line_MHz": 2.56}, "N2": {"Vzz_1e21_V_per_m2": -7.73, "asymmetry": 0.09, "Vzz_axis": "at 88° to its shortest bond (to C)", "isotope": "14N", "quadrupole_coupling_size_MHz": 3.82, "highest_NQR_line_MHz": 2.95}}}, "ground_state": {"method": "r²SCAN+rVV10", "program": "dft", "energy_above_hull_meV_per_atom": 221, "magnetic_order": "none"}, "notes_on_the_results": {"notes": ["By Löwdin's projections, N1's p orbital along the axis of Vzz holds 1.56 electrons, and the two across it 1.25 each on average; N2's p orbital along the axis of Vzz holds 1.54 electrons, and the two across it 1.19 each on average. These counts move charge from anions to cations, so they compare only between sites with like neighbours, and to about 0.03 electron. In our tests such counts followed large changes of a gradient, but not always those of about 10%.", "Where the asymmetry is near 1, Vzz's sign and axis say little.", "The remaining notes are on the crystal's structure and ground state.", "Its volume ends 9% smaller and its cell's b ends 8% shorter than in the measured structure from which it began. The calculation leaves out thermal and zero-point expansion."]}, "run_times": {"this_property": ["r²SCAN+rVV10 single point with electric field gradients (78 atoms, 60 k-points): 20 s on 16 vCPUs (AMD EPYC).", "r²SCAN+rVV10 single point (78 atoms, 60 k-points): 69 s on 16 vCPUs (Intel Xeon).", "Together these used 24 vCPU-minutes."]}}